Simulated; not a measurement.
{"formula": "CeVO4", "space_group": "I4_1/amd", "property": "the elastic constants, and the bulk, shear and Young's moduli", "method": {"name": "small strains, starting from the crystal as relaxed in BEEF-vdW", "program": "VASP 6.6.1", "run_in": "BEEF-vdW", "as_run": ["VASP strained the relaxed crystal, in BEEF-vdW."], "in_general": "The cell is strained slightly along each independent direction, its atoms are relaxed, and the elastic constants are read from the stresses, in the ground state's own method and magnetic order. The moduli are Hill's means for a dense polycrystal at 0 K. They say how a perfect crystal gives at first, and nothing of when it yields or breaks. Our DFT code, VASP or ABINIT gives the forces and stresses, and our own scripts fit the constants to them. Outside our DFT code they also relax the atoms, and they correct VASP's stress for its cutoff."}, "notes": ["VASP strained the relaxed crystal, in BEEF-vdW."], "values": {"bulk_modulus_in_GPa": null, "shear_modulus_in_GPa": null, "Young's_modulus_in_GPa": null}, "structure": {"origin_choice": 2, "cell": {"a": 7.47, "c": 6.558}, "sites": [["Ce", "4a", 0, 0.75, 0.125], ["V", "4b", 0, 0.25, 0.375], ["O", "16h", 0, 0.0719, 0.2067]], "relaxed_in": "BEEF-vdW", "starting_structure": "a measured one from the Crystallography Open Database"}, "notes_on_the_results": {"notes": ["Stiffness: no result. A strained cell's calculation didn't finish."]}, "run_times": {"this_calculation": ["The learned potential PET-OMat, finite-difference Hessian to precondition DFT's relaxation (24 atoms): 14 s on 4 vCPUs (Intel Xeon).", "VASP, BEEF-vdW relaxation in a fixed cell for the elastic constants, unfinished (24 atoms, 576 k-points, spin-polarised): 5.0 h on 32 vCPUs (Intel Xeon).", "Together these used 160 vCPU-hours."]}}